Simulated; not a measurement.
{"formula": "AgMgInSe3", "space_group": "Cm", "property": "infrared spectrum", "method": {"name": "r²SCAN+rVV10, from the harmonic vibrations at Γ and the Born charges, with the response to a field in r²SCAN", "program": "dft", "known_error": "In our tests of r²SCAN on 200 measured infrared and Raman lines of 41 crystals, half of the frequencies were within 1.6% and nine in ten within 7%, soft ones worst, but no intensity was compared with a measurement."}, "notes": ["By symmetry, the optical modes are 10A′ + 5A″, seen in both Raman and infrared spectra.", "Only a few kinds of bond are examined in naming a mode's motion, so it may also stretch others.", "The lines are at their harmonic, transverse frequencies. Stability away from Γ wasn't calculated. Intensities are areas, averaged over directions and for a mole of the formula as it's written. A relative one has the largest as 100. Brackets give the direction of the field that is absorbed. Only the main shares of the kinetic energy are given.", "The remaining notes are on the crystal's structure and ground state.", "r²SCAN+rVV10 puts Cu's and Ag's filled d levels too high, so such a compound's gap is typically 0.6 to 1.1 eV too narrow, and can close."], "caution": "Some of these results are doubtful; see the notes after them.", "structure": {"cell": {"a": 14.105, "b": 4.231, "c": 6.042, "beta": 115.62}, "sites": [["Ag", "2a", 0, 0, 0], ["Mg", "2a", 0.3367, 0, 0.3397], ["In", "2a", 0.6652, 0, 0.652], ["Se", "2a", 0.1716, 0, 0.9194], ["Se", "2a", 0.4973, 0, 0.2547], ["Se", "2a", 0.8312, 0, 0.5721]], "relaxed_in": "r²SCAN+rVV10", "starting_structure": "a calculated one, made by putting other elements into a structure from the Materials Project or the Crystallography Open Database and relaxing it with the learned potential PET-OMat"}, "values": {"infrared_active_lines": 15, "strongest_line_cm-1": 301, "its_intensity_km_per_mol": 239, "total_intensity_km_per_mol": 1146, "highest_polar_longitudinal_frequency_cm-1": 323, "lines": [{"frequency_cm-1": 28, "symmetry": "A″ (∥ b)", "relative_intensity": 0, "raman_active": true, "kinetic_energy": "Ag 45%, Se 37%"}, {"frequency_cm-1": 57, "symmetry": "A′ (⊥ b)", "relative_intensity": 0, "raman_active": true, "kinetic_energy": "Ag 52%, Se 26%, In 18%"}, {"frequency_cm-1": 61, "symmetry": "A″ (∥ b)", "relative_intensity": 2, "raman_active": true, "kinetic_energy": "Se 56%, In 29%, Mg 15%"}, {"frequency_cm-1": 69, "symmetry": "A′ (⊥ b)", "relative_intensity": 0, "raman_active": true, "kinetic_energy": "Ag 44%, Se 29%, In 21%"}, {"frequency_cm-1": 131, "symmetry": "A′ (⊥ b)", "relative_intensity": 11, "raman_active": true, "kinetic_energy": "Se 50%, Ag 28%, In 15%"}, {"frequency_cm-1": 135, "symmetry": "A′ (⊥ b)", "relative_intensity": 11, "raman_active": true, "kinetic_energy": "Se 60%, Ag 22%"}, {"frequency_cm-1": 147, "symmetry": "A′ (⊥ b)", "relative_intensity": 8, "raman_active": true, "kinetic_energy": "Se 90%"}, {"frequency_cm-1": 151, "symmetry": "A″ (∥ b)", "relative_intensity": 29, "raman_active": true, "kinetic_energy": "Se 66%, Ag 32%"}, {"frequency_cm-1": 179, "symmetry": "A′ (⊥ b)", "relative_intensity": 4, "raman_active": true, "kinetic_energy": "Se 91%"}, {"frequency_cm-1": 183, "symmetry": "A″ (∥ b)", "relative_intensity": 54, "raman_active": true, "kinetic_energy": "Se 67%, In 32%", "motion": "stretches In–Se"}, {"frequency_cm-1": 208, "symmetry": "A′ (⊥ b)", "relative_intensity": 44, "raman_active": true, "kinetic_energy": "Se 61%, In 37%", "motion": "stretches In–Se"}, {"frequency_cm-1": 225, "symmetry": "A′ (⊥ b)", "relative_intensity": 49, "raman_active": true, "kinetic_energy": "Se 57%, In 41%", "motion": "stretches In–Se"}, {"frequency_cm-1": 262, "symmetry": "A′ (⊥ b)", "relative_intensity": 90, "raman_active": true, "kinetic_energy": "Mg 80%, Se 20%", "motion": "stretches Mg–Se"}, {"frequency_cm-1": 284, "symmetry": "A″ (∥ b)", "relative_intensity": 76, "raman_active": true, "kinetic_energy": "Mg 75%, Se 25%", "motion": "stretches Mg–Se"}, {"frequency_cm-1": 301, "symmetry": "A′ (⊥ b)", "relative_intensity": 100, "raman_active": true, "kinetic_energy": "Mg 83%, Se 17%", "motion": "stretches Mg–Se"}]}, "ground_state": {"method": "r²SCAN+rVV10", "program": "dft", "energy_above_hull_meV_per_atom": 26, "magnetic_order": "none"}, "notes_on_the_results": {"notes": ["The second strongest line, at 262 cm⁻¹, is 90% as strong as the strongest, so a small error could make them change places.", "The Born charges, as means over directions and each element's atoms, are 1.15 for Ag, 1.96 for Mg, 2.75 for In and −1.95 for Se. A line's dipole needn't follow from the mean Born charges, since their principal values run from −2.65 to −1.34 for Se."]}, "run_times": {"this_property": ["r²SCAN+rVV10 finite-difference Γ-point phonons with their ground state (6 atoms, 243 k-points): 2.0 min on 16 vCPUs (AMD EPYC).", "r²SCAN DFPT permittivity and Born charges with their ground state (6 atoms, 243 k-points, further k-points of its own for the field's response): 55 s on 16 vCPUs (AMD EPYC).", "Together these used 47 vCPU-minutes."]}}